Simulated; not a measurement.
{"formula": "Pt2TiAl", "space_group": "C2/m", "property": "electric field gradients and quadrupole couplings", "method": {"name": "r²SCAN", "program": "dft", "known_error": "These runs use the DFT code's usual PAW data, as the ground state did."}, "notes": ["The gradients are for atoms at rest. Vzz is the tensor's principal value of largest size. A coupling is the size of eQVzz/h, for the isotope's tabulated quadrupole moment Q (Stone, IAEA, INDC(NDS)-0833, 2021).", "Spin–orbit coupling is left out, which can move the gradients at and beside Pt. In our tests it moved some heavy elements' by next to nothing, and Bi's in Bi₂Se₃ by over half.", "We haven't compared a gradient at Pt with measurement, so the known error doesn't cover it.", "The gradients are those of the magnetic state, whose order, uneven filling of the orbitals or slight distortion can give a site a gradient or an asymmetry that the structure's symmetry forbids. Where it makes a site's atoms differ, the largest is given. An NQR line leaves out the hyperfine field of that order, which would split it.", "The remaining notes are on the crystal's structure and ground state.", "r²SCAN can give a metal moments that are too large, or that the real one lacks, and can choose the wrong order."], "caution": "Some of these results are doubtful; see the notes after them.", "values": {"sites": {"Pt": {"Vzz_1e21_V_per_m2": 12.4, "asymmetry": 0.63, "Vzz_axis": "at 53° to its shortest bond (to Al)"}, "Ti": {"Vzz_1e21_V_per_m2": -2.46, "asymmetry": 0.2, "isotope": "49Ti", "quadrupole_coupling_size_MHz": 14.7, "highest_NQR_line_MHz": 3.13}, "Al": {"Vzz_1e21_V_per_m2": -1.78, "asymmetry": 0.78, "isotope": "27Al", "quadrupole_coupling_size_MHz": 6.29, "highest_NQR_line_MHz": 1.73}}}, "structure": {"cell": {"a": 8.446, "b": 6.887, "c": 4.141, "beta": 95.31}, "sites": [["Pt", "8j", 0.1227, 0.225, 0.25], ["Ti", "4i", 0.3893, 0, 0.2606], ["Al", "4i", 0.1396, 0, 0.7493]], "relaxed_in": "r²SCAN", "starting_structure": "a calculated one from the Alexandria database"}, "ground_state": {"method": "r²SCAN", "program": "dft", "energy_above_hull_meV_per_atom": 40, "magnetic_order": "antiferromagnetic"}, "notes_on_the_results": {"notes": ["By Löwdin's projections in the DFT code, Pt's d orbitals hold 8.99 electrons, and dxy + dx²−y² − (dxz + dyz)/2 − dz² is −0.06, with z along the axis of Vzz. These counts move charge from anions to cations, so they compare only between sites with like neighbours, and to about 0.03 electron. A positive imbalance makes Vzz more positive, but uneven p orbitals, which aren't counted, often outweigh it.", "The gradient at Pt is what is left of large parts that cancel.", "At Ti and Al, a coarser mesh of k-points may change the gradient by up to a quarter, or by 0.04 × 10²¹ V/m² where it is small.", "The remaining notes are on the crystal's structure and ground state.", "Another structure of this formula, one built by analogy with a form of TiPt₂Zn, in space group Pmmn, lies 36 meV per atom below the crystal."]}, "run_times": {"this_property": ["r²SCAN single point with electric field gradients (16 atoms, 840 k-points, spin-polarised): 2.3 min on 16 vCPUs (Intel Xeon).", "r²SCAN single point with electric field gradients on a coarser k-mesh as a check (16 atoms, 360 k-points, spin-polarised): 55 s on 16 vCPUs (Intel Xeon).", "r²SCAN single point (16 atoms, 360 k-points, spin-polarised): 61 s on 16 vCPUs (Intel Xeon).", "Together these used 67 vCPU-minutes."]}}